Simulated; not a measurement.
{"formula": "Na2HfSi2O7", "space_group": "P-1", "property": "point defect", "of": {"defect": "Dy on Na's site", "site": ["Na", "2i", 0.2604, 0.1539, 0.5072]}, "method": {"name": "HSE06 supercell at one k-point, with the atoms held where r²SCAN left them after a search in PBEsol, and corrected for its size, with the 4f electrons of Dy held in the core, as many as Dy³⁺ has", "program": "VASP 6.6.1, with our DFT code for the band gap and the permittivities, and pydefect 0.10.1 for the correction", "known_error": "This sort of defect wasn't checked systematically, but donors' levels deeper than 0.1 eV were 0.3 eV from measured ones on average, and anion vacancies' 0.5 eV; any level at which the 4f shell of Dy gains or loses an electron is missing, and so is any charge that needs one."}, "notes": ["VASP then ran HSE06 on three of the defect's structures and on the perfect cell, with the atoms held. Those are the states that were stable in r²SCAN or might become so, and the hybrid hasn't tested any other charge. The valence-band top is the perfect cell's highest level, moved by r²SCAN's step from its k-point to the true top, and the gap of 6.5 eV is HSE06's by our DFT code. These values leave out spin–orbit coupling, which hardly changes the ground state's gap.", "Only the nearest neighbours are listed, so longer bonds may be left out.", "The remaining notes are on the crystal's structure and ground state.", "The gap in r²SCAN is typically 20 to 30% too narrow, by our tests."], "caution": "Some of these results are doubtful; see the notes after them.", "structure": {"cell": {"a": 5.43, "b": 6.558, "c": 8.839, "alpha": 70.98, "beta": 87.72, "gamma": 86.04}, "sites": [["Na", "2i", 0.2399, 0.3875, 0.1057], ["Na", "2i", 0.2604, 0.1539, 0.5072], ["Hf", "2i", 0.2783, 0.7925, 0.2725], ["Si", "2i", 0.1867, 0.5606, 0.6643], ["Si", "2i", 0.2737, 0.8516, 0.8549], ["O", "2i", 0.0363, 0.0092, 0.7863], ["O", "2i", 0.0978, 0.5062, 0.326], ["O", "2i", 0.2196, 0.6139, 0.8348], ["O", "2i", 0.2167, 0.7804, 0.5138], ["O", "2i", 0.3218, 0.7849, 0.0438], ["O", "2i", 0.3879, 0.3713, 0.6627], ["O", "2i", 0.4738, 0.0701, 0.2463]], "relaxed_in": "r²SCAN", "starting_structure": "a calculated one from the Materials Cloud three-dimensional crystals database, as copied in the data set Massive Atomic Diversity"}, "values": {"host_band_gap_eV": 6.48, "stable_charges": [2, 0], "further_charges_may_be_stable": true, "transition_levels": [{"charges": "+2/0", "above_valence_band_eV": 5.6, "below_conduction_band_eV": 0.88}]}, "ground_state": {"method": "r²SCAN", "program": "our DFT code", "energy_above_hull_meV_per_atom": 0, "magnetic_order": "none"}, "notes_on_the_results": {"notes": ["Charges from +2 to 0 were calculated, in a supercell of 96 atoms whose images lie 10.6 Å apart. There, at one mean-value k-point, away from Γ, VASP relaxed 13 defect structures with PBEsol, and then, with r²SCAN, the best at each charge that the defect held. A relaxation stops, often at its first step in the second functional, once it is predicted to gain under 4 meV more in the first or 8 meV in the second, and that gain is counted. One that runs out of steps may have up to 50 meV left. The size correction (after Kumagai and Oba) uses a static permittivity of 8.0 to 12.0 by axis. Of two sites it is on the one that is lowest at a charge of +2, by 1.24 eV in PBEsol. Its other charges were started only there, and on another site its levels may differ.", "As the Fermi level rises through the gap, the defect's charge goes from +2 to 0. (+2/0) lies 5.60 eV above the valence-band top and 0.88 eV below the conduction-band bottom. It takes more than one electron at once (negative U), and there the charge +1 lies 0.27 eV higher. No negative state was found to be stable in the gap.", "Counting from the valence-band top, the study from r²SCAN's energies, in the same gap, has (+2/+1) at 5.25 eV; (+1/0) unsettled at 5.83 eV. That study's energy at a charge of +1 isn't plain r²SCAN's, whose self-interaction tends to spread a carrier. The trapped electron's energy is taken from its orbital, as calculated in the same structure without that carrier. Not all of that study's levels are settled.", "At a charge of +2, it has 8 O at 2.32 to 2.58 Å, where Na had 8 O at 2.43 to 2.89 Å. At a charge of 0, it has 8 O at 2.14 to 2.65 Å, where Na had 8 O at 2.43 to 2.89 Å, and one Na atom has moved 0.8 Å off its site.", "With self-interaction taken out, the study in r²SCAN traps an electron 1.23 eV from the conduction-band bottom, at a charge of +1. Methods can differ by half an eV or more on such a carrier, even on one structure.", "The 4f electrons of Dy are held in the core, so any band edge, level or trapping that they would bring is left out. No run was made at a negative charge, since the search stops where PBEsol shows no level of the defect's own for more electrons, so such a state isn't ruled out.", "HSE06 often makes so wide a gap too narrow, by a few tenths of an eV or, in the widest, by over 2 eV, so levels may lie further from one edge or both than is given, and one just inside the true gap may be missed."]}, "run_times": {"this_property": ["Our DFT code, r²SCAN single point (24 atoms, 45 k-points): 7 s on 16 vCPUs (AMD EPYC).", "Our DFT code, HSE06 single point (24 atoms, 18 k-points): 53 s on 16 vCPUs (AMD EPYC).", "Our DFT code, r²SCAN single point with band energies (24 atoms, 72 k-points, bands at 4 k-points): 9 s on 16 vCPUs (AMD EPYC).", "Our DFT code, r²SCAN DFPT Γ-point phonons, permittivity and Born charges with their ground state (24 atoms, 45 k-points, further k-points of its own for the field's response): 70 s on 16 vCPUs (AMD EPYC).", "pydefect, finite-size charge corrections, 17 runs: 2 to 4 s each on 4 vCPUs, summing to 39 s.", "Its runs, timed or not, include those on the perfect crystal, and the semilocal search for the defect's structures."]}}